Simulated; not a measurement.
{"formula": "Cr3Mn", "space_group": "Immm", "property": "magnetic ground state among collinear orders", "method": {"name": "r²SCAN", "program": "dft", "known_error": "On metals of V to Ni other than oxides and halides in our tests, it told rightly whether a magnet has a net moment or is an antiferromagnet in 82 of 96, made strong magnets' net moments 14% too large on average, and gave moments to 13 of 22 that have no magnetic order. Its competing phases and elements may have used any of our builds. Put on one zero, their energies agreed within 0.13 meV per atom in nine of ten, but about one magnetic run in fifty ended in another state."}, "notes": ["The moments are spins alone, and a site's is that within a sphere whose radius is about 0.4 of its atom's shortest bond.", "A label such as Cr1 counts that element's sites, in the structure's order.", "r²SCAN puts the magnetic metals Cr, Fe and Co too low in energy beside many of their compounds, so one that has been made can seem unstable, most of all where that element is among its competing phases.", "Plain r²SCAN's moments in the antiferromagnetic metals that we tested were about right where the measured ones are large, but 1 to 2 μB too high where those are about 2 μB or less. Plain r²SCAN also gives moments, small or large, to many metals that have no magnetic order.", "r²SCAN's large moments on Cr made several metals' volumes over 5% too large in our tests."], "caution": "Some of these results are doubtful; see the notes after them.", "values": {"magnetic_order": "antiferromagnetic", "kind_of_order_is_decided_in_this_method": true, "net_moment_μB_per_formula_unit": 0.0, "site_moments_μB": {"Cr1": [2.78, -2.78], "Cr2": [2.8, -2.8], "Mn": [3.52, -3.52]}, "list_of_orders": [{"order": "the ground state's order (spins opposed in all of the Cr1–Cr2 pairs at 2.60 Å, all of the Cr1–Mn pairs at 2.61 Å and all of the Cr2–Cr2 pairs at 2.61 Å)", "energy_meV_per_magnetic_atom": -481}, {"order": "spins opposed in all of the Cr1–Cr2 pairs at 2.60 Å, none of the Cr1–Mn pairs at 2.61 Å and all of the Cr2–Cr2 pairs at 2.61 Å", "energy_meV_per_magnetic_atom": -111}, {"order": "spins opposed in all of the Cr1–Cr2 pairs at 2.60 Å, none of the Cr1–Mn pairs at 2.61 Å and none of the Cr2–Cr2 pairs at 2.61 Å", "energy_meV_per_magnetic_atom": -65}, {"order": "spins opposed in all of the Cr1–Cr2 pairs at 2.60 Å, none of the Cr1–Mn pairs at 2.61 Å and none of the Cr2–Cr2 pairs at 2.61 Å (0.4 to 1.1 μB on Cr)", "energy_meV_per_magnetic_atom": 0}]}, "structure": {"cell": {"a": 2.982, "b": 4.275, "c": 8.549}, "sites": [["Cr", "2a", 0, 0, 0], ["Cr", "4j", 0.5, 0, 0.2493], ["Mn", "2c", 0.5, 0.5, 0]], "relaxed_in": "r²SCAN", "starting_structure": "a calculated one from the Alexandria database"}, "ground_state": {"method": "r²SCAN", "program": "dft", "energy_above_hull_meV_per_atom": 41}, "notes_on_the_results": {"notes": ["By their coarse meshes of k-points, the list's energies can be several meV off.", "In a separate calculation of its elastic constants at 0 K, a strain lowered the structure's energy, so it came out mechanically unstable. These values are for it undistorted.", "Another structure of this formula, one built by analogy in space group Fm-3m, lies 9 meV per atom below the crystal.", "Spins are opposed in all of the Cr1–Cr2 pairs at 2.60 Å and in all of the Cr1–Mn pairs at 2.61 Å. The spins form alternating (012) layers, 1.5 Å apart.", "This is the lowest state found from 28 collinear starts. The list's distances and energies, per Cr or Mn atom, are from rougher runs with fewer k-points, on one structure close to the final one. With the two compared states relaxed and with the full k-points, this state lies 265 meV per Cr or Mn atom below the state that parallel spins led to. Some spins of a parallel start turned over by themselves, so there is no relaxed parallel state to compare with. The list leaves out further states, from −64 up."]}}